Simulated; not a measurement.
{"formula": "Rb2Zn2O3", "space_group": "C2/m", "property": "effective masses", "method": {"name": "r²SCAN without spin–orbit coupling or phonons, as the bare bands' conductivity masses, averaged over each edge's carriers at 300 K", "program": "The DFT code and BoltzTraP2 26.3.1", "known_error": "In our tests against HSE06 with spin–orbit coupling, r²SCAN's mean masses were 8% off for the electrons of 12 semiconductors and 13% off for the holes of nine, which were mostly too light."}, "notes": ["A carrier's mass is the harmonic mean over directions.", "The distance to the next band is the least at one k-point, among the states within 0.1 eV of the edge.", "The remaining notes are on the crystal's structure and ground state.", "The gap of an oxide of Zn, Cd, In or tetravalent Sn in r²SCAN is often half the real one."], "caution": "The crystal's structure or ground state is in some doubt; see the notes after the results.", "values": {"electron_mass_mₑ": 0.33, "electron_masses_by_direction_mₑ": {"at 14° from the normal to the ab plane": 0.43, "across that direction": 0.3}, "electron_density_of_states_mass_mₑ": 0.33, "effective_density_of_conduction_states_at_300_K_per_cm3": 4.8e+18, "conduction_bottom_at": "Γ", "distance_to_the_next_conduction_band_eV": 2.93, "hole_mass_mₑ": 2.3, "hole_masses_by_direction_mₑ": {"along b": 0.86, "at 23° from [101]": 9.8, "at 7° from [10−1]": 20}, "hole_density_of_states_mass_mₑ": 4.0, "effective_density_of_valence_states_at_300_K_per_cm3": 2e+20, "valence_top_at": "Γ", "distance_to_the_next_valence_band_eV": 0.09}, "structure": {"cell": {"a": 11.262, "b": 3.441, "c": 7.134, "beta": 123.92}, "sites": [["Rb", "4i", 0.4325, 0, 0.6532], ["Zn", "4i", 0.1907, 0, 0.0758], ["O", "2a", 0, 0, 0], ["O", "4i", 0.2009, 0, 0.7911]], "relaxed_in": "r²SCAN", "starting_structure": "a calculated one from the Alexandria database"}, "ground_state": {"method": "r²SCAN", "program": "dft", "energy_above_hull_meV_per_atom": 12, "magnetic_order": "none"}, "notes_on_the_results": {"notes": ["The remaining notes are on the crystal's structure and ground state.", "Learned potentials relaxed some other structures of this formula and put them higher, and DFT didn't calculate them, so one may still be lower."]}, "run_times": {"this_property": ["r²SCAN single point with band energies, 2 runs (7 atoms, 80 k-points): 12 s (bands at 254 k-points) and 18 s (bands at 128 k-points) on 4 vCPUs (Intel Xeon).", "r²SCAN single point with band energies, 3 runs (7 atoms, 80 k-points): from 5 s (bands at 320 k-points) to 11 s (bands at 285 k-points) on 16 vCPUs (Intel Xeon), summing to 22 s.", "BoltzTraP2, band interpolation and Boltzmann transport (7 atoms, 4 bands, 639 irreducible k-points): 11 s on 4 vCPUs (AMD EPYC).", "Together these used 8.6 vCPU-minutes."]}}